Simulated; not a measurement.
{"formula": "NiPdGaF6", "space_group": "C2/c", "property": "refractive index and optical absorption", "method": {"name": "r²SCAN+U by independent particles, moved to HSE06's gap, without excitons, local fields, phonons or spin–orbit coupling", "program": "dft", "known_error": "We have no test on magnets, and in our tests on 54 other crystals with direct gaps over 1.2 eV, it missed the refractive index measured below the gap by 3% on average."}, "notes": ["The onsets share the error of HSE06's gap. In our tests on 44 magnetic insulators of 3d metals, HSE06 missed the measured gap, mostly an edge of absorption, by 0.7 eV on average, and was usually too wide.", "The remaining notes are on the crystal's structure and ground state.", "r²SCAN+U can choose the wrong magnetic order, or give one to a crystal that really has none."], "caution": "Some of these results are doubtful; see the notes after them.", "values": {"refractive_index_at_long_wavelengths": 1.55, "electronic_permittivity": 2.39, "refractive_index_at_589_nm": 1.57, "refractive_index_at_589_nm_by_polarisation": {"at 31° from c": 1.55, "along b": 1.57, "at 26° from a": 1.58}, "birefringence_at_long_wavelengths": 0.026, "birefringence_at_589_nm": 0.028, "abbe_number": 31, "onset_of_direct_absorption_at_1_per_μm_eV": 3.0, "onset_above_band_gap_eV": 0.03, "onset_of_direct_absorption_at_10_per_μm_eV": 5.14, "direct_absorption_at_589_nm_per_μm": 0, "efficiency_of_an_ideal_solar_cell_0.5_μm_thick_by_direct_absorption_percent": 2.6}, "structure": {"cell": {"a": 5.18, "b": 9.058, "c": 10.263, "beta": 94.54}, "sites": [["Ni", "4e", 0, 0.3722, 0.25], ["Pd", "4a", 0, 0, 0], ["Ga", "4e", 0, 0.7057, 0.25], ["F", "8f", 0.1499, 0.4538, 0.8523], ["F", "8f", 0.1867, 0.1472, 0.8552], ["F", "8f", 0.2151, 0.2221, 0.3497]], "relaxed_in": "r²SCAN+U (U = 2.4 eV on Ni)", "starting_structure": "a calculated one from the Alexandria database"}, "ground_state": {"method": "r²SCAN+U", "program": "dft", "energy_above_hull_meV_per_atom": 139, "magnetic_order": "antiferromagnetic", "kind_of_order_is_decided_in_this_method": false}, "notes_on_the_results": {"notes": ["Every transition is moved up by 1.80 eV, which makes the least direct gap 2.97 eV, as in HSE06. That is also its band gap.", "The transition across r²SCAN+U's least direct gap is forbidden or nearly so: its Kane energy 2|p|²/m is under 0.01 eV. No transition at that point up to 3.0 eV higher has a mean Kane energy of 1 eV.", "Some polarisation reaches 1 per μm at 2.98 eV, and each has done so by 3.57 eV. But they don't all reach it at once until 3.88 eV.", "Up to 10 eV, the mean ε₂, smoothed by 0.1 eV, has peaks of 0.31 at 4.0 eV, 0.24 at 4.5 eV, 0.58 at 5.2 eV and 0.48 at 6.8 eV.", "Sunlight (AM1.5G) offers 2.0 mA/cm² above the band gap of 2.97 eV, of which a film 500 nm thick on a mirror, with no reflection at its front, absorbs 1.1. With only the radiative loss of a perfect absorber with that gap, a film's efficiency would be 2.6%. That is as uncertain as the absorption near the edge.", "The shift exceeds the gap that it corrects, so the strength of the absorption near the edge is uncertain. Where that absorption is strong, the index is uncertain too, even at long wavelengths. In a magnet one shift for all transitions is crude, and those within an ion's own shell, which colour many such crystals, are missing.", "The remaining notes are on the crystal's structure and ground state.", "The crystal's relaxation began in space group P-31c with 18 atoms in the primitive cell, and didn't keep that symmetry.", "The magnetic order is undecided, since the lowest states are too close to rank with confidence.", "The gap depends on the order: in r²SCAN+U and on the same k-points, another state, with a net moment of 1.0 μB per formula unit, has a gap that is 0.08 eV narrower.", "The crystal has moments on Pd, which has no U, and in our tests on such compounds the gap in r²SCAN+U was typically a third of HSE06's."]}, "run_times": {"this_property": ["HSE06 single point with band energies (36 atoms, 16 k-points, bands at 4 k-points, spin-polarised): 68 s on 32 vCPUs (AMD EPYC).", "r²SCAN+U single point with independent-particle optics (36 atoms, 96 k-points, 327 bands, k·p interpolation between the k-points, spin-polarised): 3.4 min on 16 vCPUs (AMD EPYC).", "r²SCAN+U single point with independent-particle optics (36 atoms, 96 k-points, 1 k-point for the optics, 86 empty bands, spin-polarised): 85 s on 16 vCPUs (AMD EPYC).", "Together these used 1.9 vCPU-hours."]}}